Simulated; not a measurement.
{"formula": "Hg2ZnS3", "space_group": "P3m1", "property": "lattice thermal conductivity", "of": {"temperature_K": 600}, "method": {"name": "the phonons' Boltzmann equation with three-phonon, four-phonon and isotope scattering, and wave-like tunnelling between branches, on forces from r²SCAN", "program": "The DFT code, phono3py 4.13 and FourPhonon 1.3, with our own scripts for the force constants", "known_error": "In our tests near 300 K, some in PBEsol, crystals that were too anharmonic for this method or had imaginary modes came out at 0.3 to 4 times the measured value."}, "notes": ["Hg and Zn are ordered here on sites with like surroundings, over which a real sample may mix them at random. The conductivity is the ordered model's. Scattering by disorder is left out, so the disordered alloy's may be several times lower, above all where it mixes unlike masses.", "An element's sites are numbered in the order in which the structure lists them.", "Wavevectors q are in the reciprocal axes of the conventional cell.", "The values leave out spin–orbit coupling."], "caution": "Some of these results are doubtful; see the notes after them.", "structure": {"cell": {"a": 4.041, "c": 10.07}, "sites": [["Hg", "1a", 0, 0, 0], ["Hg", "1b", "1/3", "2/3", 0.3522], ["Zn", "1c", "2/3", "1/3", 0.67], ["S", "1a", 0, 0, 0.2503], ["S", "1b", "1/3", "2/3", 0.6041], ["S", "1c", "2/3", "1/3", 0.9]], "relaxed_in": "r²SCAN", "starting_structure": "a calculated one from the Alexandria database"}, "values": {"conductivity_W_per_m_K": null}, "ground_state": {"method": "r²SCAN", "program": "dft", "energy_above_hull_meV_per_atom": 55, "magnetic_order": "none"}, "notes_on_the_results": {"notes": ["The conductivity isn't settled, since in displacements as large as thermal motion's at 600 K the cubic forces are 37.9% of the harmonic ones, and we trust force constants of the lattice at rest only up to 30%. The fitted force constants give no imaginary phonon.", "Its phonons' widths are on average 24.4% of their frequencies, counting none as over 100%, where we trust this perturbation theory only up to 8%. Without four-phonon scattering, whose calculated rates are unsure once they are so high, the mean width would be 9.4%. The solution itself came to 0.47 W/(m K), as a mean over directions. That and the figures below may be far off, and count as no values. In our tests, crystals that were too anharmonic mostly came out at 0.4 to 0.9 times their measured conductivities, but CuI at 4 times. The force constants were fitted to the forces in 186 randomly displaced supercells, with Born charges found by perturbation theory with r²SCAN.", "By direction, the solution came to 0.50 W/(m K) in the plane of a and b, and 0.42 along c.", "The heat capacity is 1.71 MJ/(m³ K). In displacements as large as classical thermal motion's, the cubic forces are 38% of the harmonic ones. The strongest bonds set that figure, which says little of a loosely held atom. Over all the modes, most of which carry little heat, the phonons' widths are on average 24.4% of their frequencies, and would be 9.4% without four-phonon scattering. Four-phonon collisions make 46% of the scattering of those that carry the heat.", "Half of the heat is carried by phonons below 61 cm⁻¹, and nine tenths below 148, in a spectrum that reaches 327 and whose widest gap runs from 160 to 183. Half is carried by free paths of over 2.3 nm, in modes that hold 1.3% of the heat capacity. Half is carried by phonons that are faster than 1.9 km/s, and half by those that live longer than 1.1 ps. These medians follow whichever modes still carry the heat, so more scattering can raise them.", "By frequency, in steps of 25 cm⁻¹ from zero, the shares of the heat are 30, 15, 14, 16, 11, 4, 1, 0, 2 and 4%, with 3% above 250. By branch, counted from the lowest at each wavevector, the first 6 carry 7, 15, 2, 3, 19 and 11%, and the other 12 together 43%.", "These are the 8 modes with the largest shares of the heat on this mesh of 2,023 wavevectors, each with its number of equivalent wavevectors, its frequency, speed and lifetime, and their joint share: branch 2 at q = (1/17, 0, 0), ×6, 9 cm⁻¹, 1.9 km/s, 29 ps, 6.8%; branch 5 at q = (0, 0, 1/7), ×2, 20 cm⁻¹, 4.2 km/s, 21 ps, 6.6%; branch 2 at q = (0, 1/17, 1/7), ×6, 14 cm⁻¹, 2.6 km/s, 10 ps, 3.5%; branch 5 at q = (0, 1/17, 1/7), ×6, 27 cm⁻¹, 3.2 km/s, 5.8 ps, 3.1%; branch 5 at q = (1/17, 0, 1/7), ×6, 25 cm⁻¹, 3.2 km/s, 5.1 ps, 2.7%; branch 1 at q = (1/17, 0, 0), ×6, 8 cm⁻¹, 1.4 km/s, 16 ps, 1.9%; branch 4 at q = (1/17, 0, 0), ×6, 20 cm⁻¹, 3.4 km/s, 1.7 ps, 1.2%; branch 1 at q = (1/17, 0, 1/7), ×6, 11 cm⁻¹, 1.5 km/s, 9.3 ps, 1.1%. The modes nearest Γ also stand for the longer waves that the mesh misses, so their shares, and those of the lowest frequencies, depend on the mesh. The four-phonon rates are sampled at random, so the lifetime and share of a mode that is scattered mostly that way can be far off.", "It would be 121% higher without four-phonon scattering, the same with one isotope of each element, and the same by relaxation times, which treat every collision as resisting the flow. The rise without four-phonon scattering is more than those collisions' share suggests, partly since it rests on modes with little other scattering, which are sampled coarsely. Tunnelling between modes gives 43% of it, or 0.21 W/(m K), which is left out of the shares of the heat above. Our own correction for the longest sound waves, which phono3py's mesh samples poorly, gives 6% of the conductivity. In grains of 100 nm, whose walls scatter every phonon, it is 0.44 W/(m K), or 94% as much. That includes 0.21 W/(m K) of tunnelling, which was calculated again with the walls' scattering added to the modes' widths. Of the heat in those grains, tunnelling aside, half is carried below 66 cm⁻¹ and nine tenths below 203, and the lowest three branches carry 21%. With tunnelling, the conductivity within such a grain is 0.48 W/(m K) along a, 0.48 along b and 0.37 along c. Tunnelling isn't calculated again for the mean values without four-phonon scattering and with one isotope of each element, but is held at 0.21 W/(m K).", "By the fitted force constants, the lowest optical mode at Γ is 20 cm⁻¹, moving the atoms mostly perpendicular to c, with 91% of its kinetic energy on Hg (50% on Hg2 and 41% on Hg1); and the lowest mode of the waves that double the cell, at M, is 15 cm⁻¹, moving the atoms mostly perpendicular to c, with 94% of its kinetic energy on Hg (52% on Hg2 and 42% on Hg1). Under 40 cm⁻¹ the fit can be off by tens of cm⁻¹, and can hide a weak instability. A mode can be low because its atoms are heavy, so these shares needn't show which atom is held most loosely.", "At 600 K its phonons are strongly damped. Heat then also shifts their frequencies, which is left out, and can change the value by a third or more.", "Its harmonic spectrum, by frozen waves, leaves it unsettled whether any mode is imaginary.", "The remaining notes are on the crystal's structure and ground state.", "In r²SCAN, a gap as narrow as this crystal's is often half the real one, or less."]}, "run_times": {"this_property": ["Drawing of randomly displaced supercells: 1 s on 4 vCPUs (Intel Xeon).", "r²SCAN single point, 190 runs: from 6 s (18 atoms, 48 k-points) to 40 s (30 atoms, 72 k-points) on 16 vCPUs (AMD EPYC), summing to 47 min.", "r²SCAN DFPT permittivity and Born charges with their ground state (6 atoms, 243 k-points, further k-points of its own for the field's response): 25 s on 16 vCPUs (AMD EPYC).", "phono3py and FourPhonon, phonon Boltzmann transport with three-phonon scattering and randomly sampled four-phonon processes, after a fit of force constants to given forces (6 atoms, 2,023 three-phonon q-points): 2.5 min on 16 vCPUs (Intel Xeon).", "Together these used 13 vCPU-hours."]}}